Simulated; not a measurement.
{"formula": "Co3Zn2Ge", "space_group": "C2/m", "property": "magnetic moments under pressure", "method": {"name": "r²SCAN, from cells of slightly less and more volume with the shape and atoms relaxed, at 0 K", "program": "dft", "known_error": "In our tests of r²SCAN on three strongly magnetic metals, the net moment's fall with pressure was within 12% of the measured one in two of them, but three times too small in YFe₂, and in 29 crystals whose d ln m/d ln V was 1 or more, another meta-GGA found no magnetic order in half, and typically differed by a factor of two in the rest."}, "notes": ["The remaining notes are on the crystal's structure and ground state.", "r²SCAN puts the magnetic metals Cr, Fe and Co too low in energy beside many of their compounds, so one that has been made can seem unstable, most of all where that element is among its competing phases.", "r²SCAN can give a metal moments that are too large, or that the real one lacks, and can choose the wrong order."], "structure": {"cell": {"a": 7.094, "b": 3.965, "c": 4.963, "beta": 92.5}, "sites": [["Co", "2a", 0, 0, 0], ["Co", "4i", 0.3336, 0, 0.6515], ["Zn", "4i", 0.333, 0, 0.1492], ["Ge", "2c", 0, 0, 0.5]], "relaxed_in": "r²SCAN", "starting_structure": "a calculated one from the Alexandria database"}, "values": {"log_moment_slope_with_log_volume": 3.79, "hydrostatic_bulk_modulus_GPa": 153}, "ground_state": {"method": "r²SCAN", "program": "dft", "energy_above_hull_meV_per_atom": 56, "magnetic_order": "antiferromagnetic"}, "notes_on_the_results": {"notes": ["With 2% less and more volume (steps of 0.02 in ln V), and the shape and atoms relaxed, in the same magnetic order, the pressure changes by +3.24 and −2.90 GPa, which is a bulk modulus of 153 GPa. Each 1% of volume changes a by 0.37%, b by 0.28% and c by 0.35%, and the angles too.", "The integral of the spin density's size, which is 0.55 μB per atom, changes by −7.70% when squeezed and by +7.45% when stretched, so d ln m/d ln V is 3.79.", "The remaining notes are on the crystal's structure and ground state.", "The crystal's relaxation began in space group P-3m1 with 6 atoms in the primitive cell, and didn't keep that symmetry."]}, "run_times": {"this_property": ["r²SCAN relaxation in a fixed cell, 7 runs (12 atoms, 630 k-points, spin-polarised): from 33 s (1 step) to 65 s (3 steps) on 16 vCPUs (AMD EPYC), summing to 5.9 min."]}}